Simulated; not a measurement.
{"series": "F on the dangling bonds in a stack of Si₃N₄ on the polar faces of Al₀.₂₅Ga₀.₇₅N", "what_changes": "the site", "about": "These values are gathered from the members' own records, and the series may have further members that aren't given here. A pair of members is compared in the methods that have both. The methods disagree on it if two put it in opposite orders, each by more than any stated margin, and it's otherwise too close to tell if one is within that margin. Signs are counted likewise. A percentage is null where the mean size is within the margin. Agreement between methods doesn't show that they're right.", "quantities": [{"quantity": "the binding energy against the free atoms or radicals, in eV, with the Fermi level at mid-gap in Al₀.₂₅Ga₀.₇₅N", "methods_and_checks": ["Plane-wave PAW DFT, with waves that fade out about a cutoff of 510 eV and end at 561, the one k-point (¼, ¼, ¼) and 0.01 eV of Gaussian smearing. The meta-GGA r²SCAN and the screened hybrid HSE06 each relaxed all the atoms, at a fixed lattice. The learned potential PET-MAD proposed the forms. Each defect is in its lowest held charge, and a group such as OH is whole unless a note says otherwise. A layer's band edges are calculated apart, in the same functional on a k-mesh, and lined up by the potential at its inner atoms. They are the bulk material's, and lack a thin layer's confinement, though a monolayer's are those of the lone sheet. A crystal's have r²SCAN's shift from spin–orbit coupling, which nothing else has, and a glass's lie in the tails of its bands. Against 10 measured activation energies of H₂'s reaction with dangling bonds and of the H's loss, with zero-point terms, HSE06 was 0.35 eV off on average (16% of their size). That missed our marks, but beat predicting no change between like cases. The others' mean misses were: HISS 0.36 eV (17%), r²SCAN 0.39 eV (18%). At the Si and Ge of a channel, its barriers counted from H₂ in the gas were on average 0.33 eV too low (21%), and its energies to free an H atom 0.48 eV too high (18%). Some of the measured barriers count from H₂ dissolved in the oxide, which could move that first error by 0.1 eV (6%) either way. Those are all in Si, SiGe, SiC or SiO₂, and no other material's, passivant's or step's energy was checked. r²SCAN's anharmonic X–H stretches were on average 2.6% from 12 measured ones, some of them on free surfaces. That failed our check, as it did no better between like cases than predicting no change. Against 10 measured levels of dangling bonds at Si and SiC under SiO₂, HSE06 was 0.58 eV off on average (28% of the gap). That failed our check, as it did no better between like cases than predicting no change. On Si its +1/0 levels were on average 0.31 eV too low (28%), and its 0/−1 levels 0.13 eV too high (12%). On SiC those of a C adatom over a second-layer C, which may not be the measured centre, were 2.01 eV too high (62%). On the hollow site, which was tried afterwards, its +1/0 level was 0.43 eV too low (13%), and its 0/−1 level 0.92 eV too high (28%). Against 46 measured levels of main-group defects in bulk crystals, placed in the middle of such stacks' channels, HSE06 gave a value for 43, and was 0.13 eV off on average (7% of the gap). That missed our marks, but beat predicting no change between like cases. Against 24 measured levels of transition metals placed likewise, HSE06 was 0.18 eV off on average (13% of the gap). That passed our check. Against 9 measured levels in insulators, which are less surely assigned, HSE06 gave a value for 7, and was 0.54 eV off on average (8% of the insulator's calculated gap), mostly too low. That missed our marks, but beat predicting no change between like cases. Against 36 measured valence offsets at insulators, HSE06 was 0.73 eV off on average (36% of their size), mostly too low. That missed our marks, but beat predicting no change between like cases. HSE06's isotropic hyperfine couplings were a median of 22% from 9 measured ones. That missed our marks, but beat predicting no change between like cases. For Si₃N₄ on the polar faces of Al₀.₂₅Ga₀.₇₅N, the HSE06 barrier for holes from Al₀.₂₅Ga₀.₇₅N into amorphous Si₃N₄, at its (0001) face, is 0.83 eV (19% of the latter layer's calculated gap) under one laboratory's measurement. For Si₃N₄ on the polar faces of Al₀.₂₅Ga₀.₇₅N, the HSE06 barrier for electrons from Al₀.₂₅Ga₀.₇₅N into amorphous Si₃N₄, at its (0001) face, is 0.70 eV (94%) over one laboratory's measurement. At the nitride's K centre (a dangling bond on Si with three N behind it), HSE06 had the neutral's spin on that Si, as measured, at 6 of 6 sites, and the measured negative U at 2 of 6 sites (with no value at 1). The mean of its two levels was 1.22 eV too low (27% of the gap). This is no independent check. "], "members": [{"member": "a dangling bond on Al, backed by three N, at H159, 0.7 Å into the Al₀.₂₅Ga₀.₇₅N from interface 1, the metal face, (0001), of Al₀.₂₅Ga₀.₇₅N under Si₃N₄", "note": "At mid-gap HSE06 has the charge +1 when bare, and 0 with the passivant. The stack was built round an H atom at this site, so a larger passivant may have less room than one that was there as the insulator grew.", "HSE06": 5.39, "HISS": 5.59, "r²SCAN": 5.88}, {"member": "a dangling bond on Ga, backed by three N, at H160, 0.6 Å into the Al₀.₂₅Ga₀.₇₅N from interface 1, the metal face, (0001), of Al₀.₂₅Ga₀.₇₅N under Si₃N₄", "note": "At mid-gap HSE06 has the charge +1 when bare, and 0 with the passivant. The stack was built round an H atom at this site, so a larger passivant may have less room than one that was there as the insulator grew. In HSE06 the passivant isn't only a cap, as it also bonds to other atoms: in charge +2, +1 and 0, Si201. Such a charge's energies aren't those of one bond. Bare: In HSE06's charge −1 every held start rebonded, so that the defect left the site at which it was made, or spread into the glass. A level to a charge that stayed includes that rearrangement, which needn't be undone when the carrier returns. ", "HSE06": 5.11, "HISS": 5.24, "r²SCAN": 5.61}, {"member": "a dangling bond on N, backed by three Ga, at H174, 1.0 Å into the Al₀.₂₅Ga₀.₇₅N from interface 2, the N face, (000-1), of Al₀.₂₅Ga₀.₇₅N under Si₃N₄", "note": "At mid-gap HSE06 has the charge −1 when bare, and −1 with the passivant. The stack was built round an H atom at this site, so a larger passivant may have less room than one that was there as the insulator grew. In HSE06's charge −1 the passivant has left the defect's own atoms, and bonds to Si230. In HSE06's charge −2 the passivant has left the defect's own atoms, and bonds to Si230. With the passivant: In HSE06's charge −1 and −2 every held start rebonded, so that the defect left the site at which it was made, or spread into the glass. A level to a charge that stayed includes that rearrangement, which needn't be undone when the carrier returns. With the passivant: In r²SCAN charge 0 lies 0.79 eV lower, by its relaxation alone, once the defect has moved to a site nearby, which isn't counted here.", "HSE06": 2.38, "HISS": 2.43, "r²SCAN": 2.76}, {"member": "a dangling bond on N, backed by two Al and one Ga, at H162, 1.0 Å into the Al₀.₂₅Ga₀.₇₅N from interface 2, the N face, (000-1), of Al₀.₂₅Ga₀.₇₅N under Si₃N₄", "note": "At mid-gap HSE06 has the charge −1 when bare, and −1 with the passivant. The stack was built round an H atom at this site, so a larger passivant may have less room than one that was there as the insulator grew. In HSE06's charge −1 the passivant has left the defect's own atoms, and bonds to Al22. In HSE06's charge −2 the passivant has left the defect's own atoms, and bonds to Al22 and Si216. With the passivant: In HSE06's charge −1 and −2 every held start rebonded, so that the defect left the site at which it was made, or spread into the glass. A level to a charge that stayed includes that rearrangement, which needn't be undone when the carrier returns. With the passivant: In r²SCAN charge 0 lies 0.54 eV lower, by its relaxation alone, once the defect has moved to a site nearby, which isn't counted here.", "HSE06": 2.74, "HISS": 2.88, "r²SCAN": 3.19}, {"member": "a dangling bond on N, backed by two Ga and one Al, at H161, 1.0 Å into the Al₀.₂₅Ga₀.₇₅N from interface 2, the N face, (000-1), of Al₀.₂₅Ga₀.₇₅N under Si₃N₄", "note": "At mid-gap HSE06 has the charge −1 when bare, and −2 with the passivant. The stack was built round an H atom at this site, so a larger passivant may have less room than one that was there as the insulator grew. In HSE06's charge 0 the passivant has left the defect's own atoms, and bonds to Si221. In HSE06's charge −1 the passivant has left the defect's own atoms, and bonds to Si221. In HSE06's charge −2 the passivant has left the defect's own atoms, and bonds to Si221. Bare: In HSE06's charge +1 and −1 every held start rebonded, so that the defect left the site at which it was made, or spread into the glass. A level to a charge that stayed includes that rearrangement, which needn't be undone when the carrier returns. Bare: In r²SCAN charge 0 lies 0.50 eV lower, by its relaxation alone, once the defect has moved to a site nearby, which isn't counted here. Bare: In HSE06's charge +1 the stack's own anions have bonded to each other (N173–N237), which takes two holes. A level that makes such a bond may be the stack's own, and the search reaches it beside only some defects. With the passivant: In HSE06's charge 0, −1 and −2 every held start rebonded, so that the defect left the site at which it was made, or spread into the glass. With the passivant: In r²SCAN charge 0 is the lowest in part of the gap, by its relaxation alone, once the defect has moved to a site nearby, which isn't counted here. With the passivant: In HSE06's charge −2 one of the stack's own H atoms has left its bond (N13–H174), which makes another defect. Its energy and levels include that reaction.", "HSE06": 3.3, "HISS": 3.42, "r²SCAN": 3.72}, {"member": "a dangling bond on N, backed by two Ga and one Al, at H163, 1.1 Å into the Al₀.₂₅Ga₀.₇₅N from interface 2, the N face, (000-1), of Al₀.₂₅Ga₀.₇₅N under Si₃N₄", "note": "At mid-gap HSE06 has the charge −1 when bare, and 0 with the passivant. The stack was built round an H atom at this site, so a larger passivant may have less room than one that was there as the insulator grew. In HSE06's charge −1 the passivant has left the defect's own atoms, and bonds to Ga24 and Si196. In HSE06's charge −2 the passivant has left the defect's own atoms, and bonds to Ga24 and Si196. With the passivant: In HSE06's charge −1 and −2 every held start rebonded, so that the defect left the site at which it was made, or spread into the glass. A level to a charge that stayed includes that rearrangement, which needn't be undone when the carrier returns. With the passivant: In r²SCAN charge +3 lies 2.44 eV lower, by its relaxation alone, once the defect has moved to a site nearby, which isn't counted here. With the passivant: In HSE06's charge +4 and +2 the stack's own anions have bonded to each other (N237–N263, N263–N268 and N256–N268), which takes two holes. A level that makes such a bond may be the stack's own, and the search reaches it beside only some defects. ", "HSE06": 2.14, "HISS": 2.29, "r²SCAN": 2.37}, {"member": "a dangling bond on N, backed by two Ga and one Al, at H164, 1.1 Å into the Al₀.₂₅Ga₀.₇₅N from interface 2, the N face, (000-1), of Al₀.₂₅Ga₀.₇₅N under Si₃N₄", "note": "At mid-gap HSE06 has the charge −1 when bare, and −1 with the passivant. The stack was built round an H atom at this site, so a larger passivant may have less room than one that was there as the insulator grew. In HSE06's charge −1 the passivant has left the defect's own atoms, and bonds to Al22. In HSE06's charge −2 the passivant has left the defect's own atoms, and bonds to Al22 and Si216. With the passivant: In HSE06's charge −1 and −2 every held start rebonded, so that the defect left the site at which it was made, or spread into the glass. A level to a charge that stayed includes that rearrangement, which needn't be undone when the carrier returns. With the passivant: In r²SCAN charge 0 lies 0.73 eV lower, by its relaxation alone, once the defect has moved to a site nearby, which isn't counted here.", "HSE06": 2.88, "HISS": 3.0, "r²SCAN": 3.34}, {"member": "a dangling bond on N, backed by two Si and one Al, at H154, 1.1 Å into the amorphous Si₃N₄ from interface 1, the metal face, (0001), of Al₀.₂₅Ga₀.₇₅N under Si₃N₄", "note": "At mid-gap HSE06 has the charge −1 when bare, and −1 with the passivant. The stack was built round an H atom at this site, so a larger passivant may have less room than one that was there as the insulator grew. In HSE06's charge −1 the passivant has left the defect's own atoms, and bonds to Si203 and Si229. In HSE06's charge −2 the passivant has left the defect's own atoms, and bonds to Ga137 and Al144. With the passivant: In HSE06's charge −1 and −2 every held start rebonded, so that the defect left the site at which it was made, or spread into the glass. A level to a charge that stayed includes that rearrangement, which needn't be undone when the carrier returns. With the passivant: In r²SCAN charge 0 lies 0.71 eV lower, by its relaxation alone, once the defect has moved to a site nearby, which isn't counted here. With the passivant: In charge −1 the atoms ended in different forms in HSE06 and r²SCAN, so part of their difference is one of structure. With the passivant: In HSE06's charge −2 one of the stack's own H atoms has left its bond (Ga137–H160), which makes another defect. Its energy and levels include that reaction.", "HSE06": 1.89, "HISS": 1.93, "r²SCAN": 2.37}, {"member": "a dangling bond on N, backed by two Si and one Ga, at H152, 1.1 Å into the amorphous Si₃N₄ from interface 1, the metal face, (0001), of Al₀.₂₅Ga₀.₇₅N under Si₃N₄", "note": "At mid-gap HSE06 has the charge −1 when bare, and −1 with the passivant. The stack was built round an H atom at this site, so a larger passivant may have less room than one that was there as the insulator grew. In HSE06 the passivant isn't only a cap, as it also bonds to other atoms: in charge +2, Ga148. Such a charge's energies aren't those of one bond. In HSE06's charge −1 the passivant has left the defect's own atoms, and bonds to Ga138, Al141 and Ga148. In HSE06's charge −2 the passivant has left the defect's own atoms, and bonds to Ga138, Al141 and Ga148. With the passivant: In HSE06's charge −1 and −2 every held start rebonded, so that the defect left the site at which it was made, or spread into the glass. A level to a charge that stayed includes that rearrangement, which needn't be undone when the carrier returns. With the passivant: In r²SCAN charge 0 lies 0.69 eV lower, by its relaxation alone, once the defect has moved to a site nearby, which isn't counted here. ", "HSE06": 1.14, "HISS": 1.19, "r²SCAN": 1.62}, {"member": "a dangling bond on N, backed by two Si and one Ga, at H156, 1.3 Å into the amorphous Si₃N₄ from interface 1, the metal face, (0001), of Al₀.₂₅Ga₀.₇₅N under Si₃N₄", "note": "At mid-gap HSE06 has the charge −1 when bare, and −2 with the passivant. The stack was built round an H atom at this site, so a larger passivant may have less room than one that was there as the insulator grew. In HSE06 the passivant isn't only a cap, as it also bonds to other atoms: in charge 0, Ga150. Such a charge's energies aren't those of one bond. In HSE06's charge −1 the passivant has left the defect's own atoms, and bonds to Al136. In HSE06's charge −2 the passivant has left the defect's own atoms, and bonds to Al136 and Ga150. With the passivant: In HSE06's charge −1 and −2 every held start rebonded, so that the defect left the site at which it was made, or spread into the glass. A level to a charge that stayed includes that rearrangement, which needn't be undone when the carrier returns. ", "HSE06": 2.62, "HISS": 2.64, "r²SCAN": 3.14}, {"member": "a dangling bond on N, backed by two Si and one Ga, at H158, 1.4 Å into the amorphous Si₃N₄ from interface 1, the metal face, (0001), of Al₀.₂₅Ga₀.₇₅N under Si₃N₄", "note": "At mid-gap HSE06 has the charge −1 when bare, and −1 with the passivant. The stack was built round an H atom at this site, so a larger passivant may have less room than one that was there as the insulator grew. In HSE06's charge −1 the passivant has left the defect's own atoms, and bonds to Si214. In HSE06's charge −2 the passivant has left the defect's own atoms, and bonds to Si214. With the passivant: In HSE06's charge −1 and −2 every held start rebonded, so that the defect left the site at which it was made, or spread into the glass. A level to a charge that stayed includes that rearrangement, which needn't be undone when the carrier returns. With the passivant: In r²SCAN charge 0 lies 0.46 eV lower, by its relaxation alone, once the defect has moved to a site nearby, which isn't counted here. ", "HSE06": 1.78, "HISS": 1.96, "r²SCAN": 2.19}, {"member": "a dangling bond on N, backed by two Si, at H170, 3.3 Å into the amorphous Si₃N₄ from interface 1, the metal face, (0001), of Al₀.₂₅Ga₀.₇₅N under Si₃N₄", "note": "At mid-gap HSE06 has the charge −1 when bare, and −1 with the passivant. The stack was built round an H atom at this site, so a larger passivant may have less room than one that was there as the insulator grew. In HSE06's charge −1 the passivant has left the defect's own atoms, and bonds to Si231. In HSE06's charge −2 the passivant has left the defect's own atoms, and bonds to Si231. Bare: In HSE06's charge −1 every held start rebonded, so that the defect left the site at which it was made, or spread into the glass. A level to a charge that stayed includes that rearrangement, which needn't be undone when the carrier returns. With the passivant: In HSE06's charge −1 and −2 every held start rebonded, so that the defect left the site at which it was made, or spread into the glass. A level to a charge that stayed includes that rearrangement, which needn't be undone when the carrier returns. With the passivant: In r²SCAN charge 0 lies 0.15 eV lower, by its relaxation alone, once the defect has moved to a site nearby, which isn't counted here.", "HSE06": 1.88, "HISS": 1.94, "r²SCAN": 2.3}, {"member": "a dangling bond on N, backed by two Si, at H176, 2.6 Å into the amorphous Si₃N₄ from interface 2, the N face, (000-1), of Al₀.₂₅Ga₀.₇₅N under Si₃N₄", "note": "At mid-gap HSE06 has the charge +1 when bare, and +1 with the passivant. The stack was built round an H atom at this site, so a larger passivant may have less room than one that was there as the insulator grew. In HSE06's charge +2 the passivant has left the defect's own atoms, and bonds to Si209. In HSE06's charge +1 the passivant has left the defect's own atoms, and bonds to Si209. In HSE06's charge 0 the passivant has left the defect's own atoms, and bonds to Si209. With the passivant: In HSE06's charge +2, +1 and 0 every held start rebonded, so that the defect left the site at which it was made, or spread into the glass.", "HSE06": 5.93, "HISS": 6.51, "r²SCAN": 5.98}, {"member": "a dangling bond on N, backed by two Si, at H180, 4.6 Å into the amorphous Si₃N₄ from interface 2, the N face, (000-1), of Al₀.₂₅Ga₀.₇₅N under Si₃N₄", "note": "At mid-gap HSE06 has the charge −1 when bare, and 0 with the passivant. The stack was built round an H atom at this site, so a larger passivant may have less room than one that was there as the insulator grew. In HSE06's charge −1 the passivant has left the defect's own atoms, and bonds to Si210. In HSE06's charge −2 the passivant has left the defect's own atoms, and bonds to Si199 and Si210. Bare: In HSE06's charge +1 every held start rebonded, so that the defect left the site at which it was made, or spread into the glass. A level to a charge that stayed includes that rearrangement, which needn't be undone when the carrier returns. With the passivant: In HSE06's charge −1 and −2 every held start rebonded, so that the defect left the site at which it was made, or spread into the glass. A level to a charge that stayed includes that rearrangement, which needn't be undone when the carrier returns. With the passivant: In r²SCAN charge 0 lies 0.22 eV lower, by its relaxation alone, once the defect has moved to a site nearby, which isn't counted here. With the passivant: In HSE06's charge +1 one of the stack's own H atoms has left its bond (N177–H178), which makes another defect. Its energy and levels include that reaction. ", "HSE06": 2.13, "HISS": 2.11, "r²SCAN": 2.32}, {"member": "a dangling bond on N, backed by two Si, at H182, 5.4 Å into the amorphous Si₃N₄ from interface 1, the metal face, (0001), of Al₀.₂₅Ga₀.₇₅N under Si₃N₄", "note": "At mid-gap HSE06 has the charge 0 when bare, and −1 with the passivant. The stack was built round an H atom at this site, so a larger passivant may have less room than one that was there as the insulator grew. In HSE06's charge −1 the passivant has left the defect's own atoms, and bonds to Si205. In HSE06's charge −2 the passivant has left the defect's own atoms, and bonds to Si205. With the passivant: In HSE06's charge −1 and −2 every held start rebonded, so that the defect left the site at which it was made, or spread into the glass. A level to a charge that stayed includes that rearrangement, which needn't be undone when the carrier returns. With the passivant: In r²SCAN charge 0 lies 1.23 eV lower, by its relaxation alone, once the defect has moved to a site nearby, which isn't counted here.", "HSE06": 3.03, "HISS": 3.15, "r²SCAN": 3.48}, {"member": "a dangling bond on N, backed by two Si, at H184, 1.8 Å into the amorphous Si₃N₄ from interface 2, the N face, (000-1), of Al₀.₂₅Ga₀.₇₅N under Si₃N₄", "note": "At mid-gap HSE06 has the charge −1 when bare, and −2 with the passivant. The stack was built round an H atom at this site, so a larger passivant may have less room than one that was there as the insulator grew. In HSE06's charge −2 the passivant has left the defect's own atoms, and bonds to Si223. With the passivant: In HSE06's charge −2 every held start rebonded, so that the defect left the site at which it was made, or spread into the glass. A level to a charge that stayed includes that rearrangement, which needn't be undone when the carrier returns. With the passivant: In r²SCAN charge 0 lies 0.41 eV lower, by its relaxation alone, once the defect has moved to a site nearby, which isn't counted here. With the passivant: In r²SCAN charge −1 lies 2.66 eV lower, by its relaxation alone, once the defect has moved to a site nearby, which isn't counted here. ", "HSE06": 2.28, "HISS": 2.4, "r²SCAN": 2.72}, {"member": "a dangling bond on Si, backed by three N, at H166, 5.1 Å into the amorphous Si₃N₄ from interface 2, the N face, (000-1), of Al₀.₂₅Ga₀.₇₅N under Si₃N₄", "note": "The stack was built round an H atom at this site, so a larger passivant may have less room than one that was there as the insulator grew.", "HSE06": 6.49, "HISS": 6.68, "r²SCAN": 6.69}, {"member": "a dangling bond on Si, backed by three N, at H168, 1.0 Å into the amorphous Si₃N₄ from interface 2, the N face, (000-1), of Al₀.₂₅Ga₀.₇₅N under Si₃N₄", "note": "At mid-gap HSE06 has the charge +1 when bare, and 0 with the passivant. The stack was built round an H atom at this site, so a larger passivant may have less room than one that was there as the insulator grew. With the passivant: In HSE06's charge +2 the stack's own anions have bonded to each other (N259–N273), which takes two holes. A level that makes such a bond may be the stack's own, and the search reaches it beside only some defects. ", "HSE06": 5.21, "HISS": 5.49, "r²SCAN": 5.67}], "agreement": {"margin": 0.05, "all methods": {"on_each_member's_sign": {"agree": 18, "disagree": 0}, "on_each_pair's_order": {"agree": 144, "disagree": 0, "too_close_to_tell": 9}}, "HISS against HSE06": {"on_each_member's_sign": {"agree": 18, "disagree": 0}, "on_each_pair's_order": {"agree": 148, "disagree": 0, "too_close_to_tell": 5}, "mean_difference": 0.141, "mean_absolute_difference_as_percent_of_the_mean_size": 4.4, "mean_absolute_difference_in_changes_between_members_as_percent_of_their_mean_size": 7.1}, "r²SCAN against HSE06": {"on_each_member's_sign": {"agree": 18, "disagree": 0}, "on_each_pair's_order": {"agree": 146, "disagree": 0, "too_close_to_tell": 7}, "mean_difference": 0.391, "mean_absolute_difference_as_percent_of_the_mean_size": 12.1, "mean_absolute_difference_in_changes_between_members_as_percent_of_their_mean_size": 7.5}}}, {"quantity": "the energy that passivation takes up, in eV, with atoms exchanged with their elements and the Fermi level at mid-gap in Al₀.₂₅Ga₀.₇₅N", "methods_and_checks": ["Plane-wave PAW DFT, with waves that fade out about a cutoff of 510 eV and end at 561, the one k-point (¼, ¼, ¼) and 0.01 eV of Gaussian smearing. The meta-GGA r²SCAN and the screened hybrid HSE06 each relaxed all the atoms, at a fixed lattice. The learned potential PET-MAD proposed the forms. Each defect is in its lowest held charge, and a group such as OH is whole unless a note says otherwise. A layer's band edges are calculated apart, in the same functional on a k-mesh, and lined up by the potential at its inner atoms. They are the bulk material's, and lack a thin layer's confinement, though a monolayer's are those of the lone sheet. A crystal's have r²SCAN's shift from spin–orbit coupling, which nothing else has, and a glass's lie in the tails of its bands. Against 10 measured activation energies of H₂'s reaction with dangling bonds and of the H's loss, with zero-point terms, HSE06 was 0.35 eV off on average (16% of their size). That missed our marks, but beat predicting no change between like cases. The others' mean misses were: HISS 0.36 eV (17%), r²SCAN 0.39 eV (18%). At the Si and Ge of a channel, its barriers counted from H₂ in the gas were on average 0.33 eV too low (21%), and its energies to free an H atom 0.48 eV too high (18%). Some of the measured barriers count from H₂ dissolved in the oxide, which could move that first error by 0.1 eV (6%) either way. Those are all in Si, SiGe, SiC or SiO₂, and no other material's, passivant's or step's energy was checked. r²SCAN's anharmonic X–H stretches were on average 2.6% from 12 measured ones, some of them on free surfaces. That failed our check, as it did no better between like cases than predicting no change. Against 10 measured levels of dangling bonds at Si and SiC under SiO₂, HSE06 was 0.58 eV off on average (28% of the gap). That failed our check, as it did no better between like cases than predicting no change. On Si its +1/0 levels were on average 0.31 eV too low (28%), and its 0/−1 levels 0.13 eV too high (12%). On SiC those of a C adatom over a second-layer C, which may not be the measured centre, were 2.01 eV too high (62%). On the hollow site, which was tried afterwards, its +1/0 level was 0.43 eV too low (13%), and its 0/−1 level 0.92 eV too high (28%). Against 46 measured levels of main-group defects in bulk crystals, placed in the middle of such stacks' channels, HSE06 gave a value for 43, and was 0.13 eV off on average (7% of the gap). That missed our marks, but beat predicting no change between like cases. Against 24 measured levels of transition metals placed likewise, HSE06 was 0.18 eV off on average (13% of the gap). That passed our check. Against 9 measured levels in insulators, which are less surely assigned, HSE06 gave a value for 7, and was 0.54 eV off on average (8% of the insulator's calculated gap), mostly too low. That missed our marks, but beat predicting no change between like cases. Against 36 measured valence offsets at insulators, HSE06 was 0.73 eV off on average (36% of their size), mostly too low. That missed our marks, but beat predicting no change between like cases. HSE06's isotropic hyperfine couplings were a median of 22% from 9 measured ones. That missed our marks, but beat predicting no change between like cases. For Si₃N₄ on the polar faces of Al₀.₂₅Ga₀.₇₅N, the HSE06 barrier for holes from Al₀.₂₅Ga₀.₇₅N into amorphous Si₃N₄, at its (0001) face, is 0.83 eV (19% of the latter layer's calculated gap) under one laboratory's measurement. For Si₃N₄ on the polar faces of Al₀.₂₅Ga₀.₇₅N, the HSE06 barrier for electrons from Al₀.₂₅Ga₀.₇₅N into amorphous Si₃N₄, at its (0001) face, is 0.70 eV (94%) over one laboratory's measurement. At the nitride's K centre (a dangling bond on Si with three N behind it), HSE06 had the neutral's spin on that Si, as measured, at 6 of 6 sites, and the measured negative U at 2 of 6 sites (with no value at 1). The mean of its two levels was 1.22 eV too low (27% of the gap). This is no independent check. "], "members": [{"member": "a dangling bond on Al, backed by three N, at H159, 0.7 Å into the Al₀.₂₅Ga₀.₇₅N from interface 1, the metal face, (0001), of Al₀.₂₅Ga₀.₇₅N under Si₃N₄", "note": "At mid-gap HSE06 has the charge +1 when bare, and 0 with the passivant. The stack was built round an H atom at this site, so a larger passivant may have less room than one that was there as the insulator grew.", "HSE06": -4.62, "HISS": -4.94, "r²SCAN": -5.02}, {"member": "a dangling bond on Ga, backed by three N, at H160, 0.6 Å into the Al₀.₂₅Ga₀.₇₅N from interface 1, the metal face, (0001), of Al₀.₂₅Ga₀.₇₅N under Si₃N₄", "note": "At mid-gap HSE06 has the charge +1 when bare, and 0 with the passivant. The stack was built round an H atom at this site, so a larger passivant may have less room than one that was there as the insulator grew. In HSE06 the passivant isn't only a cap, as it also bonds to other atoms: in charge +2, +1 and 0, Si201. Such a charge's energies aren't those of one bond. Bare: In HSE06's charge −1 every held start rebonded, so that the defect left the site at which it was made, or spread into the glass. A level to a charge that stayed includes that rearrangement, which needn't be undone when the carrier returns. ", "HSE06": -4.33, "HISS": -4.6, "r²SCAN": -4.75}, {"member": "a dangling bond on N, backed by three Ga, at H174, 1.0 Å into the Al₀.₂₅Ga₀.₇₅N from interface 2, the N face, (000-1), of Al₀.₂₅Ga₀.₇₅N under Si₃N₄", "note": "At mid-gap HSE06 has the charge −1 when bare, and −1 with the passivant. The stack was built round an H atom at this site, so a larger passivant may have less room than one that was there as the insulator grew. In HSE06's charge −1 the passivant has left the defect's own atoms, and bonds to Si230. In HSE06's charge −2 the passivant has left the defect's own atoms, and bonds to Si230. With the passivant: In HSE06's charge −1 and −2 every held start rebonded, so that the defect left the site at which it was made, or spread into the glass. A level to a charge that stayed includes that rearrangement, which needn't be undone when the carrier returns. With the passivant: In r²SCAN charge 0 lies 0.79 eV lower, by its relaxation alone, once the defect has moved to a site nearby, which isn't counted here.", "HSE06": -1.6, "HISS": -1.78, "r²SCAN": -1.9}, {"member": "a dangling bond on N, backed by two Al and one Ga, at H162, 1.0 Å into the Al₀.₂₅Ga₀.₇₅N from interface 2, the N face, (000-1), of Al₀.₂₅Ga₀.₇₅N under Si₃N₄", "note": "At mid-gap HSE06 has the charge −1 when bare, and −1 with the passivant. The stack was built round an H atom at this site, so a larger passivant may have less room than one that was there as the insulator grew. In HSE06's charge −1 the passivant has left the defect's own atoms, and bonds to Al22. In HSE06's charge −2 the passivant has left the defect's own atoms, and bonds to Al22 and Si216. With the passivant: In HSE06's charge −1 and −2 every held start rebonded, so that the defect left the site at which it was made, or spread into the glass. A level to a charge that stayed includes that rearrangement, which needn't be undone when the carrier returns. With the passivant: In r²SCAN charge 0 lies 0.54 eV lower, by its relaxation alone, once the defect has moved to a site nearby, which isn't counted here.", "HSE06": -1.96, "HISS": -2.23, "r²SCAN": -2.33}, {"member": "a dangling bond on N, backed by two Ga and one Al, at H161, 1.0 Å into the Al₀.₂₅Ga₀.₇₅N from interface 2, the N face, (000-1), of Al₀.₂₅Ga₀.₇₅N under Si₃N₄", "note": "At mid-gap HSE06 has the charge −1 when bare, and −2 with the passivant. The stack was built round an H atom at this site, so a larger passivant may have less room than one that was there as the insulator grew. In HSE06's charge 0 the passivant has left the defect's own atoms, and bonds to Si221. In HSE06's charge −1 the passivant has left the defect's own atoms, and bonds to Si221. In HSE06's charge −2 the passivant has left the defect's own atoms, and bonds to Si221. Bare: In HSE06's charge +1 and −1 every held start rebonded, so that the defect left the site at which it was made, or spread into the glass. A level to a charge that stayed includes that rearrangement, which needn't be undone when the carrier returns. Bare: In r²SCAN charge 0 lies 0.50 eV lower, by its relaxation alone, once the defect has moved to a site nearby, which isn't counted here. Bare: In HSE06's charge +1 the stack's own anions have bonded to each other (N173–N237), which takes two holes. A level that makes such a bond may be the stack's own, and the search reaches it beside only some defects. With the passivant: In HSE06's charge 0, −1 and −2 every held start rebonded, so that the defect left the site at which it was made, or spread into the glass. With the passivant: In r²SCAN charge 0 is the lowest in part of the gap, by its relaxation alone, once the defect has moved to a site nearby, which isn't counted here. With the passivant: In HSE06's charge −2 one of the stack's own H atoms has left its bond (N13–H174), which makes another defect. Its energy and levels include that reaction.", "HSE06": -2.52, "HISS": -2.77, "r²SCAN": -2.86}, {"member": "a dangling bond on N, backed by two Ga and one Al, at H163, 1.1 Å into the Al₀.₂₅Ga₀.₇₅N from interface 2, the N face, (000-1), of Al₀.₂₅Ga₀.₇₅N under Si₃N₄", "note": "At mid-gap HSE06 has the charge −1 when bare, and 0 with the passivant. The stack was built round an H atom at this site, so a larger passivant may have less room than one that was there as the insulator grew. In HSE06's charge −1 the passivant has left the defect's own atoms, and bonds to Ga24 and Si196. In HSE06's charge −2 the passivant has left the defect's own atoms, and bonds to Ga24 and Si196. With the passivant: In HSE06's charge −1 and −2 every held start rebonded, so that the defect left the site at which it was made, or spread into the glass. A level to a charge that stayed includes that rearrangement, which needn't be undone when the carrier returns. With the passivant: In r²SCAN charge +3 lies 2.44 eV lower, by its relaxation alone, once the defect has moved to a site nearby, which isn't counted here. With the passivant: In HSE06's charge +4 and +2 the stack's own anions have bonded to each other (N237–N263, N263–N268 and N256–N268), which takes two holes. A level that makes such a bond may be the stack's own, and the search reaches it beside only some defects. ", "HSE06": -1.37, "HISS": -1.64, "r²SCAN": -1.51}, {"member": "a dangling bond on N, backed by two Ga and one Al, at H164, 1.1 Å into the Al₀.₂₅Ga₀.₇₅N from interface 2, the N face, (000-1), of Al₀.₂₅Ga₀.₇₅N under Si₃N₄", "note": "At mid-gap HSE06 has the charge −1 when bare, and −1 with the passivant. The stack was built round an H atom at this site, so a larger passivant may have less room than one that was there as the insulator grew. In HSE06's charge −1 the passivant has left the defect's own atoms, and bonds to Al22. In HSE06's charge −2 the passivant has left the defect's own atoms, and bonds to Al22 and Si216. With the passivant: In HSE06's charge −1 and −2 every held start rebonded, so that the defect left the site at which it was made, or spread into the glass. A level to a charge that stayed includes that rearrangement, which needn't be undone when the carrier returns. With the passivant: In r²SCAN charge 0 lies 0.73 eV lower, by its relaxation alone, once the defect has moved to a site nearby, which isn't counted here.", "HSE06": -2.1, "HISS": -2.35, "r²SCAN": -2.48}, {"member": "a dangling bond on N, backed by two Si and one Al, at H154, 1.1 Å into the amorphous Si₃N₄ from interface 1, the metal face, (0001), of Al₀.₂₅Ga₀.₇₅N under Si₃N₄", "note": "At mid-gap HSE06 has the charge −1 when bare, and −1 with the passivant. The stack was built round an H atom at this site, so a larger passivant may have less room than one that was there as the insulator grew. In HSE06's charge −1 the passivant has left the defect's own atoms, and bonds to Si203 and Si229. In HSE06's charge −2 the passivant has left the defect's own atoms, and bonds to Ga137 and Al144. With the passivant: In HSE06's charge −1 and −2 every held start rebonded, so that the defect left the site at which it was made, or spread into the glass. A level to a charge that stayed includes that rearrangement, which needn't be undone when the carrier returns. With the passivant: In r²SCAN charge 0 lies 0.71 eV lower, by its relaxation alone, once the defect has moved to a site nearby, which isn't counted here. With the passivant: In charge −1 the atoms ended in different forms in HSE06 and r²SCAN, so part of their difference is one of structure. With the passivant: In HSE06's charge −2 one of the stack's own H atoms has left its bond (Ga137–H160), which makes another defect. Its energy and levels include that reaction.", "HSE06": -1.12, "HISS": -1.28, "r²SCAN": -1.52}, {"member": "a dangling bond on N, backed by two Si and one Ga, at H152, 1.1 Å into the amorphous Si₃N₄ from interface 1, the metal face, (0001), of Al₀.₂₅Ga₀.₇₅N under Si₃N₄", "note": "At mid-gap HSE06 has the charge −1 when bare, and −1 with the passivant. The stack was built round an H atom at this site, so a larger passivant may have less room than one that was there as the insulator grew. In HSE06 the passivant isn't only a cap, as it also bonds to other atoms: in charge +2, Ga148. Such a charge's energies aren't those of one bond. In HSE06's charge −1 the passivant has left the defect's own atoms, and bonds to Ga138, Al141 and Ga148. In HSE06's charge −2 the passivant has left the defect's own atoms, and bonds to Ga138, Al141 and Ga148. With the passivant: In HSE06's charge −1 and −2 every held start rebonded, so that the defect left the site at which it was made, or spread into the glass. A level to a charge that stayed includes that rearrangement, which needn't be undone when the carrier returns. With the passivant: In r²SCAN charge 0 lies 0.69 eV lower, by its relaxation alone, once the defect has moved to a site nearby, which isn't counted here. ", "HSE06": -0.37, "HISS": -0.54, "r²SCAN": -0.77}, {"member": "a dangling bond on N, backed by two Si and one Ga, at H156, 1.3 Å into the amorphous Si₃N₄ from interface 1, the metal face, (0001), of Al₀.₂₅Ga₀.₇₅N under Si₃N₄", "note": "At mid-gap HSE06 has the charge −1 when bare, and −2 with the passivant. The stack was built round an H atom at this site, so a larger passivant may have less room than one that was there as the insulator grew. In HSE06 the passivant isn't only a cap, as it also bonds to other atoms: in charge 0, Ga150. Such a charge's energies aren't those of one bond. In HSE06's charge −1 the passivant has left the defect's own atoms, and bonds to Al136. In HSE06's charge −2 the passivant has left the defect's own atoms, and bonds to Al136 and Ga150. With the passivant: In HSE06's charge −1 and −2 every held start rebonded, so that the defect left the site at which it was made, or spread into the glass. A level to a charge that stayed includes that rearrangement, which needn't be undone when the carrier returns. ", "HSE06": -1.84, "HISS": -1.99, "r²SCAN": -2.28}, {"member": "a dangling bond on N, backed by two Si and one Ga, at H158, 1.4 Å into the amorphous Si₃N₄ from interface 1, the metal face, (0001), of Al₀.₂₅Ga₀.₇₅N under Si₃N₄", "note": "At mid-gap HSE06 has the charge −1 when bare, and −1 with the passivant. The stack was built round an H atom at this site, so a larger passivant may have less room than one that was there as the insulator grew. In HSE06's charge −1 the passivant has left the defect's own atoms, and bonds to Si214. In HSE06's charge −2 the passivant has left the defect's own atoms, and bonds to Si214. With the passivant: In HSE06's charge −1 and −2 every held start rebonded, so that the defect left the site at which it was made, or spread into the glass. A level to a charge that stayed includes that rearrangement, which needn't be undone when the carrier returns. With the passivant: In r²SCAN charge 0 lies 0.46 eV lower, by its relaxation alone, once the defect has moved to a site nearby, which isn't counted here. ", "HSE06": -1.01, "HISS": -1.31, "r²SCAN": -1.34}, {"member": "a dangling bond on N, backed by two Si, at H170, 3.3 Å into the amorphous Si₃N₄ from interface 1, the metal face, (0001), of Al₀.₂₅Ga₀.₇₅N under Si₃N₄", "note": "At mid-gap HSE06 has the charge −1 when bare, and −1 with the passivant. The stack was built round an H atom at this site, so a larger passivant may have less room than one that was there as the insulator grew. In HSE06's charge −1 the passivant has left the defect's own atoms, and bonds to Si231. In HSE06's charge −2 the passivant has left the defect's own atoms, and bonds to Si231. Bare: In HSE06's charge −1 every held start rebonded, so that the defect left the site at which it was made, or spread into the glass. A level to a charge that stayed includes that rearrangement, which needn't be undone when the carrier returns. With the passivant: In HSE06's charge −1 and −2 every held start rebonded, so that the defect left the site at which it was made, or spread into the glass. A level to a charge that stayed includes that rearrangement, which needn't be undone when the carrier returns. With the passivant: In r²SCAN charge 0 lies 0.15 eV lower, by its relaxation alone, once the defect has moved to a site nearby, which isn't counted here.", "HSE06": -1.1, "HISS": -1.29, "r²SCAN": -1.45}, {"member": "a dangling bond on N, backed by two Si, at H176, 2.6 Å into the amorphous Si₃N₄ from interface 2, the N face, (000-1), of Al₀.₂₅Ga₀.₇₅N under Si₃N₄", "note": "At mid-gap HSE06 has the charge +1 when bare, and +1 with the passivant. The stack was built round an H atom at this site, so a larger passivant may have less room than one that was there as the insulator grew. In HSE06's charge +2 the passivant has left the defect's own atoms, and bonds to Si209. In HSE06's charge +1 the passivant has left the defect's own atoms, and bonds to Si209. In HSE06's charge 0 the passivant has left the defect's own atoms, and bonds to Si209. With the passivant: In HSE06's charge +2, +1 and 0 every held start rebonded, so that the defect left the site at which it was made, or spread into the glass.", "HSE06": -5.15, "HISS": -5.86, "r²SCAN": -5.12}, {"member": "a dangling bond on N, backed by two Si, at H180, 4.6 Å into the amorphous Si₃N₄ from interface 2, the N face, (000-1), of Al₀.₂₅Ga₀.₇₅N under Si₃N₄", "note": "At mid-gap HSE06 has the charge −1 when bare, and 0 with the passivant. The stack was built round an H atom at this site, so a larger passivant may have less room than one that was there as the insulator grew. In HSE06's charge −1 the passivant has left the defect's own atoms, and bonds to Si210. In HSE06's charge −2 the passivant has left the defect's own atoms, and bonds to Si199 and Si210. Bare: In HSE06's charge +1 every held start rebonded, so that the defect left the site at which it was made, or spread into the glass. A level to a charge that stayed includes that rearrangement, which needn't be undone when the carrier returns. With the passivant: In HSE06's charge −1 and −2 every held start rebonded, so that the defect left the site at which it was made, or spread into the glass. A level to a charge that stayed includes that rearrangement, which needn't be undone when the carrier returns. With the passivant: In r²SCAN charge 0 lies 0.22 eV lower, by its relaxation alone, once the defect has moved to a site nearby, which isn't counted here. With the passivant: In HSE06's charge +1 one of the stack's own H atoms has left its bond (N177–H178), which makes another defect. Its energy and levels include that reaction. ", "HSE06": -1.35, "HISS": -1.46, "r²SCAN": -1.46}, {"member": "a dangling bond on N, backed by two Si, at H182, 5.4 Å into the amorphous Si₃N₄ from interface 1, the metal face, (0001), of Al₀.₂₅Ga₀.₇₅N under Si₃N₄", "note": "At mid-gap HSE06 has the charge 0 when bare, and −1 with the passivant. The stack was built round an H atom at this site, so a larger passivant may have less room than one that was there as the insulator grew. In HSE06's charge −1 the passivant has left the defect's own atoms, and bonds to Si205. In HSE06's charge −2 the passivant has left the defect's own atoms, and bonds to Si205. With the passivant: In HSE06's charge −1 and −2 every held start rebonded, so that the defect left the site at which it was made, or spread into the glass. A level to a charge that stayed includes that rearrangement, which needn't be undone when the carrier returns. With the passivant: In r²SCAN charge 0 lies 1.23 eV lower, by its relaxation alone, once the defect has moved to a site nearby, which isn't counted here.", "HSE06": -2.26, "HISS": -2.5, "r²SCAN": -2.62}, {"member": "a dangling bond on N, backed by two Si, at H184, 1.8 Å into the amorphous Si₃N₄ from interface 2, the N face, (000-1), of Al₀.₂₅Ga₀.₇₅N under Si₃N₄", "note": "At mid-gap HSE06 has the charge −1 when bare, and −2 with the passivant. The stack was built round an H atom at this site, so a larger passivant may have less room than one that was there as the insulator grew. In HSE06's charge −2 the passivant has left the defect's own atoms, and bonds to Si223. With the passivant: In HSE06's charge −2 every held start rebonded, so that the defect left the site at which it was made, or spread into the glass. A level to a charge that stayed includes that rearrangement, which needn't be undone when the carrier returns. With the passivant: In r²SCAN charge 0 lies 0.41 eV lower, by its relaxation alone, once the defect has moved to a site nearby, which isn't counted here. With the passivant: In r²SCAN charge −1 lies 2.66 eV lower, by its relaxation alone, once the defect has moved to a site nearby, which isn't counted here. ", "HSE06": -1.5, "HISS": -1.75, "r²SCAN": -1.87}, {"member": "a dangling bond on Si, backed by three N, at H166, 5.1 Å into the amorphous Si₃N₄ from interface 2, the N face, (000-1), of Al₀.₂₅Ga₀.₇₅N under Si₃N₄", "note": "The stack was built round an H atom at this site, so a larger passivant may have less room than one that was there as the insulator grew.", "HSE06": -5.71, "HISS": -6.03, "r²SCAN": -5.83}, {"member": "a dangling bond on Si, backed by three N, at H168, 1.0 Å into the amorphous Si₃N₄ from interface 2, the N face, (000-1), of Al₀.₂₅Ga₀.₇₅N under Si₃N₄", "note": "At mid-gap HSE06 has the charge +1 when bare, and 0 with the passivant. The stack was built round an H atom at this site, so a larger passivant may have less room than one that was there as the insulator grew. With the passivant: In HSE06's charge +2 the stack's own anions have bonded to each other (N259–N273), which takes two holes. A level that makes such a bond may be the stack's own, and the search reaches it beside only some defects. ", "HSE06": -4.44, "HISS": -4.85, "r²SCAN": -4.81}], "agreement": {"margin": 0.05, "all methods": {"on_each_member's_sign": {"agree": 18, "disagree": 0}, "on_each_pair's_order": {"agree": 144, "disagree": 1, "too_close_to_tell": 8}}, "HISS against HSE06": {"on_each_member's_sign": {"agree": 18, "disagree": 0}, "on_each_pair's_order": {"agree": 148, "disagree": 0, "too_close_to_tell": 5}, "mean_difference": -0.268, "mean_absolute_difference_as_percent_of_the_mean_size": 10.9, "mean_absolute_difference_in_changes_between_members_as_percent_of_their_mean_size": 7.1}, "r²SCAN against HSE06": {"on_each_member's_sign": {"agree": 18, "disagree": 0}, "on_each_pair's_order": {"agree": 146, "disagree": 1, "too_close_to_tell": 6}, "mean_difference": -0.309, "mean_absolute_difference_as_percent_of_the_mean_size": 12.7, "mean_absolute_difference_in_changes_between_members_as_percent_of_their_mean_size": 7.5}}}, {"quantity": "the level 0/−1 with the passivant, in eV over the valence edge of Al₀.₂₅Ga₀.₇₅N", "methods_and_checks": ["Plane-wave PAW DFT, with waves that fade out about a cutoff of 510 eV and end at 561, the one k-point (¼, ¼, ¼) and 0.01 eV of Gaussian smearing. The meta-GGA r²SCAN and the screened hybrid HSE06 each relaxed all the atoms, at a fixed lattice. The learned potential PET-MAD proposed the forms. Each defect is in its lowest held charge, and a group such as OH is whole unless a note says otherwise. A layer's band edges are calculated apart, in the same functional on a k-mesh, and lined up by the potential at its inner atoms. They are the bulk material's, and lack a thin layer's confinement, though a monolayer's are those of the lone sheet. A crystal's have r²SCAN's shift from spin–orbit coupling, which nothing else has, and a glass's lie in the tails of its bands. Against 10 measured activation energies of H₂'s reaction with dangling bonds and of the H's loss, with zero-point terms, HSE06 was 0.35 eV off on average (16% of their size). That missed our marks, but beat predicting no change between like cases. The others' mean misses were: HISS 0.36 eV (17%), r²SCAN 0.39 eV (18%). At the Si and Ge of a channel, its barriers counted from H₂ in the gas were on average 0.33 eV too low (21%), and its energies to free an H atom 0.48 eV too high (18%). Some of the measured barriers count from H₂ dissolved in the oxide, which could move that first error by 0.1 eV (6%) either way. Those are all in Si, SiGe, SiC or SiO₂, and no other material's, passivant's or step's energy was checked. r²SCAN's anharmonic X–H stretches were on average 2.6% from 12 measured ones, some of them on free surfaces. That failed our check, as it did no better between like cases than predicting no change. Against 10 measured levels of dangling bonds at Si and SiC under SiO₂, HSE06 was 0.58 eV off on average (28% of the gap). That failed our check, as it did no better between like cases than predicting no change. On Si its +1/0 levels were on average 0.31 eV too low (28%), and its 0/−1 levels 0.13 eV too high (12%). On SiC those of a C adatom over a second-layer C, which may not be the measured centre, were 2.01 eV too high (62%). On the hollow site, which was tried afterwards, its +1/0 level was 0.43 eV too low (13%), and its 0/−1 level 0.92 eV too high (28%). Against 46 measured levels of main-group defects in bulk crystals, placed in the middle of such stacks' channels, HSE06 gave a value for 43, and was 0.13 eV off on average (7% of the gap). That missed our marks, but beat predicting no change between like cases. Against 24 measured levels of transition metals placed likewise, HSE06 was 0.18 eV off on average (13% of the gap). That passed our check. Against 9 measured levels in insulators, which are less surely assigned, HSE06 gave a value for 7, and was 0.54 eV off on average (8% of the insulator's calculated gap), mostly too low. That missed our marks, but beat predicting no change between like cases. Against 36 measured valence offsets at insulators, HSE06 was 0.73 eV off on average (36% of their size), mostly too low. That missed our marks, but beat predicting no change between like cases. HSE06's isotropic hyperfine couplings were a median of 22% from 9 measured ones. That missed our marks, but beat predicting no change between like cases. For Si₃N₄ on the polar faces of Al₀.₂₅Ga₀.₇₅N, the HSE06 barrier for holes from Al₀.₂₅Ga₀.₇₅N into amorphous Si₃N₄, at its (0001) face, is 0.83 eV (19% of the latter layer's calculated gap) under one laboratory's measurement. For Si₃N₄ on the polar faces of Al₀.₂₅Ga₀.₇₅N, the HSE06 barrier for electrons from Al₀.₂₅Ga₀.₇₅N into amorphous Si₃N₄, at its (0001) face, is 0.70 eV (94%) over one laboratory's measurement. At the nitride's K centre (a dangling bond on Si with three N behind it), HSE06 had the neutral's spin on that Si, as measured, at 6 of 6 sites, and the measured negative U at 2 of 6 sites (with no value at 1). The mean of its two levels was 1.22 eV too low (27% of the gap). This is no independent check. "], "members": [{"member": "a dangling bond on N, backed by three Ga, at H174, 1.0 Å into the Al₀.₂₅Ga₀.₇₅N from interface 2, the N face, (000-1), of Al₀.₂₅Ga₀.₇₅N under Si₃N₄", "note": "The stack was built round an H atom at this site, so a larger passivant may have less room than one that was there as the insulator grew. In HSE06's charge −1 the passivant has left the defect's own atoms, and bonds to Si230. In HSE06's charge −2 the passivant has left the defect's own atoms, and bonds to Si230. With the passivant: In HSE06's charge −1 and −2 every held start rebonded, so that the defect left the site at which it was made, or spread into the glass. A level to a charge that stayed includes that rearrangement, which needn't be undone when the carrier returns. With the passivant: In r²SCAN charge 0 lies 0.79 eV lower, by its relaxation alone, once the defect has moved to a site nearby, which isn't counted here.", "HSE06": 1.23, "HISS": 1.55, "TASK": 0.42, "r²SCAN": 0.47}, {"member": "a dangling bond on N, backed by two Al and one Ga, at H162, 1.0 Å into the Al₀.₂₅Ga₀.₇₅N from interface 2, the N face, (000-1), of Al₀.₂₅Ga₀.₇₅N under Si₃N₄", "note": "The stack was built round an H atom at this site, so a larger passivant may have less room than one that was there as the insulator grew. In HSE06's charge −1 the passivant has left the defect's own atoms, and bonds to Al22. In HSE06's charge −2 the passivant has left the defect's own atoms, and bonds to Al22 and Si216. With the passivant: In HSE06's charge −1 and −2 every held start rebonded, so that the defect left the site at which it was made, or spread into the glass. A level to a charge that stayed includes that rearrangement, which needn't be undone when the carrier returns. With the passivant: In r²SCAN charge 0 lies 0.54 eV lower, by its relaxation alone, once the defect has moved to a site nearby, which isn't counted here.", "HSE06": 1.4, "HISS": 1.65, "TASK": 0.52, "r²SCAN": 0.54}, {"member": "a dangling bond on N, backed by two Ga and one Al, at H161, 1.0 Å into the Al₀.₂₅Ga₀.₇₅N from interface 2, the N face, (000-1), of Al₀.₂₅Ga₀.₇₅N under Si₃N₄", "note": "The stack was built round an H atom at this site, so a larger passivant may have less room than one that was there as the insulator grew. In HSE06's charge 0 the passivant has left the defect's own atoms, and bonds to Si221. In HSE06's charge −1 the passivant has left the defect's own atoms, and bonds to Si221. In HSE06's charge −2 the passivant has left the defect's own atoms, and bonds to Si221. Bare: In HSE06's charge +1 and −1 every held start rebonded, so that the defect left the site at which it was made, or spread into the glass. A level to a charge that stayed includes that rearrangement, which needn't be undone when the carrier returns. Bare: In r²SCAN charge 0 lies 0.50 eV lower, by its relaxation alone, once the defect has moved to a site nearby, which isn't counted here. Bare: In HSE06's charge +1 the stack's own anions have bonded to each other (N173–N237), which takes two holes. A level that makes such a bond may be the stack's own, and the search reaches it beside only some defects. With the passivant: In HSE06's charge 0, −1 and −2 every held start rebonded, so that the defect left the site at which it was made, or spread into the glass. With the passivant: In r²SCAN charge 0 is the lowest in part of the gap, by its relaxation alone, once the defect has moved to a site nearby, which isn't counted here. With the passivant: In HSE06's charge −2 one of the stack's own H atoms has left its bond (N13–H174), which makes another defect. Its energy and levels include that reaction.", "HSE06": 1.37, "HISS": 1.83, "TASK": 0.87}, {"member": "a dangling bond on N, backed by two Ga and one Al, at H163, 1.1 Å into the Al₀.₂₅Ga₀.₇₅N from interface 2, the N face, (000-1), of Al₀.₂₅Ga₀.₇₅N under Si₃N₄", "note": "The stack was built round an H atom at this site, so a larger passivant may have less room than one that was there as the insulator grew. In HSE06's charge −1 the passivant has left the defect's own atoms, and bonds to Ga24 and Si196. In HSE06's charge −2 the passivant has left the defect's own atoms, and bonds to Ga24 and Si196. With the passivant: In HSE06's charge −1 and −2 every held start rebonded, so that the defect left the site at which it was made, or spread into the glass. A level to a charge that stayed includes that rearrangement, which needn't be undone when the carrier returns. With the passivant: In r²SCAN charge +3 lies 2.44 eV lower, by its relaxation alone, once the defect has moved to a site nearby, which isn't counted here. With the passivant: In HSE06's charge +4 and +2 the stack's own anions have bonded to each other (N237–N263, N263–N268 and N256–N268), which takes two holes. A level that makes such a bond may be the stack's own, and the search reaches it beside only some defects. ", "HSE06": 1.91, "HISS": 2.1, "TASK": 1.49, "r²SCAN": 1.21}, {"member": "a dangling bond on N, backed by two Ga and one Al, at H164, 1.1 Å into the Al₀.₂₅Ga₀.₇₅N from interface 2, the N face, (000-1), of Al₀.₂₅Ga₀.₇₅N under Si₃N₄", "note": "The stack was built round an H atom at this site, so a larger passivant may have less room than one that was there as the insulator grew. In HSE06's charge −1 the passivant has left the defect's own atoms, and bonds to Al22. In HSE06's charge −2 the passivant has left the defect's own atoms, and bonds to Al22 and Si216. With the passivant: In HSE06's charge −1 and −2 every held start rebonded, so that the defect left the site at which it was made, or spread into the glass. A level to a charge that stayed includes that rearrangement, which needn't be undone when the carrier returns. With the passivant: In r²SCAN charge 0 lies 0.73 eV lower, by its relaxation alone, once the defect has moved to a site nearby, which isn't counted here.", "HSE06": 1.28, "HISS": 1.56, "TASK": 0.28, "r²SCAN": 0.38}, {"member": "a dangling bond on N, backed by two Si and one Al, at H154, 1.1 Å into the amorphous Si₃N₄ from interface 1, the metal face, (0001), of Al₀.₂₅Ga₀.₇₅N under Si₃N₄", "note": "The stack was built round an H atom at this site, so a larger passivant may have less room than one that was there as the insulator grew. In HSE06's charge −1 the passivant has left the defect's own atoms, and bonds to Si203 and Si229. In HSE06's charge −2 the passivant has left the defect's own atoms, and bonds to Ga137 and Al144. With the passivant: In HSE06's charge −1 and −2 every held start rebonded, so that the defect left the site at which it was made, or spread into the glass. A level to a charge that stayed includes that rearrangement, which needn't be undone when the carrier returns. With the passivant: In r²SCAN charge 0 lies 0.71 eV lower, by its relaxation alone, once the defect has moved to a site nearby, which isn't counted here. With the passivant: In charge −1 the atoms ended in different forms in HSE06 and r²SCAN, so part of their difference is one of structure. With the passivant: In HSE06's charge −2 one of the stack's own H atoms has left its bond (Ga137–H160), which makes another defect. Its energy and levels include that reaction.", "HSE06": 1.07, "HISS": 1.46, "TASK": 0.33, "r²SCAN": 0.26}, {"member": "a dangling bond on N, backed by two Si and one Ga, at H152, 1.1 Å into the amorphous Si₃N₄ from interface 1, the metal face, (0001), of Al₀.₂₅Ga₀.₇₅N under Si₃N₄", "note": "The stack was built round an H atom at this site, so a larger passivant may have less room than one that was there as the insulator grew. In HSE06 the passivant isn't only a cap, as it also bonds to other atoms: in charge +2, Ga148. Such a charge's energies aren't those of one bond. In HSE06's charge −1 the passivant has left the defect's own atoms, and bonds to Ga138, Al141 and Ga148. In HSE06's charge −2 the passivant has left the defect's own atoms, and bonds to Ga138, Al141 and Ga148. With the passivant: In HSE06's charge −1 and −2 every held start rebonded, so that the defect left the site at which it was made, or spread into the glass. A level to a charge that stayed includes that rearrangement, which needn't be undone when the carrier returns. With the passivant: In r²SCAN charge 0 lies 0.69 eV lower, by its relaxation alone, once the defect has moved to a site nearby, which isn't counted here. ", "HSE06": 1.28, "HISS": 1.58, "TASK": 0.33, "r²SCAN": 0.47}, {"member": "a dangling bond on N, backed by two Si and one Ga, at H158, 1.4 Å into the amorphous Si₃N₄ from interface 1, the metal face, (0001), of Al₀.₂₅Ga₀.₇₅N under Si₃N₄", "note": "The stack was built round an H atom at this site, so a larger passivant may have less room than one that was there as the insulator grew. In HSE06's charge −1 the passivant has left the defect's own atoms, and bonds to Si214. In HSE06's charge −2 the passivant has left the defect's own atoms, and bonds to Si214. With the passivant: In HSE06's charge −1 and −2 every held start rebonded, so that the defect left the site at which it was made, or spread into the glass. A level to a charge that stayed includes that rearrangement, which needn't be undone when the carrier returns. With the passivant: In r²SCAN charge 0 lies 0.46 eV lower, by its relaxation alone, once the defect has moved to a site nearby, which isn't counted here. ", "HSE06": 1.22, "HISS": 1.35, "TASK": 0.24, "r²SCAN": 0.44}, {"member": "a dangling bond on N, backed by two Si, at H170, 3.3 Å into the amorphous Si₃N₄ from interface 1, the metal face, (0001), of Al₀.₂₅Ga₀.₇₅N under Si₃N₄", "note": "The stack was built round an H atom at this site, so a larger passivant may have less room than one that was there as the insulator grew. In HSE06's charge −1 the passivant has left the defect's own atoms, and bonds to Si231. In HSE06's charge −2 the passivant has left the defect's own atoms, and bonds to Si231. Bare: In HSE06's charge −1 every held start rebonded, so that the defect left the site at which it was made, or spread into the glass. A level to a charge that stayed includes that rearrangement, which needn't be undone when the carrier returns. With the passivant: In HSE06's charge −1 and −2 every held start rebonded, so that the defect left the site at which it was made, or spread into the glass. A level to a charge that stayed includes that rearrangement, which needn't be undone when the carrier returns. With the passivant: In r²SCAN charge 0 lies 0.15 eV lower, by its relaxation alone, once the defect has moved to a site nearby, which isn't counted here.", "HSE06": 1.44, "HISS": 1.72, "TASK": 0.65, "r²SCAN": 0.64}, {"member": "a dangling bond on N, backed by two Si, at H180, 4.6 Å into the amorphous Si₃N₄ from interface 2, the N face, (000-1), of Al₀.₂₅Ga₀.₇₅N under Si₃N₄", "note": "The stack was built round an H atom at this site, so a larger passivant may have less room than one that was there as the insulator grew. In HSE06's charge −1 the passivant has left the defect's own atoms, and bonds to Si210. In HSE06's charge −2 the passivant has left the defect's own atoms, and bonds to Si199 and Si210. Bare: In HSE06's charge +1 every held start rebonded, so that the defect left the site at which it was made, or spread into the glass. A level to a charge that stayed includes that rearrangement, which needn't be undone when the carrier returns. With the passivant: In HSE06's charge −1 and −2 every held start rebonded, so that the defect left the site at which it was made, or spread into the glass. A level to a charge that stayed includes that rearrangement, which needn't be undone when the carrier returns. With the passivant: In r²SCAN charge 0 lies 0.22 eV lower, by its relaxation alone, once the defect has moved to a site nearby, which isn't counted here. With the passivant: In HSE06's charge +1 one of the stack's own H atoms has left its bond (N177–H178), which makes another defect. Its energy and levels include that reaction. ", "HSE06": 1.99, "HISS": 2.29, "TASK": 1.34, "r²SCAN": 1.23}, {"member": "a dangling bond on N, backed by two Si, at H182, 5.4 Å into the amorphous Si₃N₄ from interface 1, the metal face, (0001), of Al₀.₂₅Ga₀.₇₅N under Si₃N₄", "note": "The stack was built round an H atom at this site, so a larger passivant may have less room than one that was there as the insulator grew. In HSE06's charge −1 the passivant has left the defect's own atoms, and bonds to Si205. In HSE06's charge −2 the passivant has left the defect's own atoms, and bonds to Si205. With the passivant: In HSE06's charge −1 and −2 every held start rebonded, so that the defect left the site at which it was made, or spread into the glass. A level to a charge that stayed includes that rearrangement, which needn't be undone when the carrier returns. With the passivant: In r²SCAN charge 0 lies 1.23 eV lower, by its relaxation alone, once the defect has moved to a site nearby, which isn't counted here.", "HSE06": 0.64, "HISS": 1.02, "TASK": -0.25, "r²SCAN": -0.16}], "agreement": {"margin": 0.05, "HISS against HSE06": {"on_each_member's_sign": {"agree": 11, "disagree": 0}, "on_each_pair's_order": {"agree": 47, "disagree": 2, "too_close_to_tell": 6}, "mean_difference": 0.298, "mean_absolute_difference_as_percent_of_the_mean_size": 22.1, "mean_absolute_difference_in_changes_between_members_as_percent_of_their_mean_size": 26.2}, "TASK against HSE06": {"on_each_member's_sign": {"agree": 10, "disagree": 1}, "on_each_pair's_order": {"agree": 43, "disagree": 3, "too_close_to_tell": 9}, "mean_difference": -0.783, "mean_absolute_difference_as_percent_of_the_mean_size": 58.1, "mean_absolute_difference_in_changes_between_members_as_percent_of_their_mean_size": 54.6}, "r²SCAN against HSE06": {"on_each_member's_sign": {"agree": 9, "disagree": 1}, "on_each_pair's_order": {"agree": 37, "disagree": 1, "too_close_to_tell": 7}, "mean_difference": -0.798, "mean_absolute_difference_as_percent_of_the_mean_size": 59.3, "mean_absolute_difference_in_changes_between_members_as_percent_of_their_mean_size": 14.5}}}, {"quantity": "the level −1/−2 with the passivant, in eV over the valence edge of Al₀.₂₅Ga₀.₇₅N", "methods_and_checks": ["Plane-wave PAW DFT, with waves that fade out about a cutoff of 510 eV and end at 561, the one k-point (¼, ¼, ¼) and 0.01 eV of Gaussian smearing. The meta-GGA r²SCAN and the screened hybrid HSE06 each relaxed all the atoms, at a fixed lattice. The learned potential PET-MAD proposed the forms. Each defect is in its lowest held charge, and a group such as OH is whole unless a note says otherwise. A layer's band edges are calculated apart, in the same functional on a k-mesh, and lined up by the potential at its inner atoms. They are the bulk material's, and lack a thin layer's confinement, though a monolayer's are those of the lone sheet. A crystal's have r²SCAN's shift from spin–orbit coupling, which nothing else has, and a glass's lie in the tails of its bands. Against 10 measured activation energies of H₂'s reaction with dangling bonds and of the H's loss, with zero-point terms, HSE06 was 0.35 eV off on average (16% of their size). That missed our marks, but beat predicting no change between like cases. The others' mean misses were: HISS 0.36 eV (17%), r²SCAN 0.39 eV (18%). At the Si and Ge of a channel, its barriers counted from H₂ in the gas were on average 0.33 eV too low (21%), and its energies to free an H atom 0.48 eV too high (18%). Some of the measured barriers count from H₂ dissolved in the oxide, which could move that first error by 0.1 eV (6%) either way. Those are all in Si, SiGe, SiC or SiO₂, and no other material's, passivant's or step's energy was checked. r²SCAN's anharmonic X–H stretches were on average 2.6% from 12 measured ones, some of them on free surfaces. That failed our check, as it did no better between like cases than predicting no change. Against 10 measured levels of dangling bonds at Si and SiC under SiO₂, HSE06 was 0.58 eV off on average (28% of the gap). That failed our check, as it did no better between like cases than predicting no change. On Si its +1/0 levels were on average 0.31 eV too low (28%), and its 0/−1 levels 0.13 eV too high (12%). On SiC those of a C adatom over a second-layer C, which may not be the measured centre, were 2.01 eV too high (62%). On the hollow site, which was tried afterwards, its +1/0 level was 0.43 eV too low (13%), and its 0/−1 level 0.92 eV too high (28%). Against 46 measured levels of main-group defects in bulk crystals, placed in the middle of such stacks' channels, HSE06 gave a value for 43, and was 0.13 eV off on average (7% of the gap). That missed our marks, but beat predicting no change between like cases. Against 24 measured levels of transition metals placed likewise, HSE06 was 0.18 eV off on average (13% of the gap). That passed our check. Against 9 measured levels in insulators, which are less surely assigned, HSE06 gave a value for 7, and was 0.54 eV off on average (8% of the insulator's calculated gap), mostly too low. That missed our marks, but beat predicting no change between like cases. Against 36 measured valence offsets at insulators, HSE06 was 0.73 eV off on average (36% of their size), mostly too low. That missed our marks, but beat predicting no change between like cases. HSE06's isotropic hyperfine couplings were a median of 22% from 9 measured ones. That missed our marks, but beat predicting no change between like cases. For Si₃N₄ on the polar faces of Al₀.₂₅Ga₀.₇₅N, the HSE06 barrier for holes from Al₀.₂₅Ga₀.₇₅N into amorphous Si₃N₄, at its (0001) face, is 0.83 eV (19% of the latter layer's calculated gap) under one laboratory's measurement. For Si₃N₄ on the polar faces of Al₀.₂₅Ga₀.₇₅N, the HSE06 barrier for electrons from Al₀.₂₅Ga₀.₇₅N into amorphous Si₃N₄, at its (0001) face, is 0.70 eV (94%) over one laboratory's measurement. At the nitride's K centre (a dangling bond on Si with three N behind it), HSE06 had the neutral's spin on that Si, as measured, at 6 of 6 sites, and the measured negative U at 2 of 6 sites (with no value at 1). The mean of its two levels was 1.22 eV too low (27% of the gap). This is no independent check. "], "members": [{"member": "a dangling bond on N, backed by three Ga, at H174, 1.0 Å into the Al₀.₂₅Ga₀.₇₅N from interface 2, the N face, (000-1), of Al₀.₂₅Ga₀.₇₅N under Si₃N₄", "note": "The stack was built round an H atom at this site, so a larger passivant may have less room than one that was there as the insulator grew. In HSE06's charge −1 the passivant has left the defect's own atoms, and bonds to Si230. In HSE06's charge −2 the passivant has left the defect's own atoms, and bonds to Si230. With the passivant: In HSE06's charge −1 and −2 every held start rebonded, so that the defect left the site at which it was made, or spread into the glass. A level to a charge that stayed includes that rearrangement, which needn't be undone when the carrier returns. With the passivant: In r²SCAN charge 0 lies 0.79 eV lower, by its relaxation alone, once the defect has moved to a site nearby, which isn't counted here.", "HSE06": 2.05, "HISS": 2.53, "TASK": 1.59, "r²SCAN": 1.58}, {"member": "a dangling bond on N, backed by two Al and one Ga, at H162, 1.0 Å into the Al₀.₂₅Ga₀.₇₅N from interface 2, the N face, (000-1), of Al₀.₂₅Ga₀.₇₅N under Si₃N₄", "note": "The stack was built round an H atom at this site, so a larger passivant may have less room than one that was there as the insulator grew. In HSE06's charge −1 the passivant has left the defect's own atoms, and bonds to Al22. In HSE06's charge −2 the passivant has left the defect's own atoms, and bonds to Al22 and Si216. With the passivant: In HSE06's charge −1 and −2 every held start rebonded, so that the defect left the site at which it was made, or spread into the glass. A level to a charge that stayed includes that rearrangement, which needn't be undone when the carrier returns. With the passivant: In r²SCAN charge 0 lies 0.54 eV lower, by its relaxation alone, once the defect has moved to a site nearby, which isn't counted here.", "HSE06": 2.04, "HISS": 2.51, "TASK": 1.58, "r²SCAN": 1.56}, {"member": "a dangling bond on N, backed by two Ga and one Al, at H161, 1.0 Å into the Al₀.₂₅Ga₀.₇₅N from interface 2, the N face, (000-1), of Al₀.₂₅Ga₀.₇₅N under Si₃N₄", "note": "The stack was built round an H atom at this site, so a larger passivant may have less room than one that was there as the insulator grew. In HSE06's charge 0 the passivant has left the defect's own atoms, and bonds to Si221. In HSE06's charge −1 the passivant has left the defect's own atoms, and bonds to Si221. In HSE06's charge −2 the passivant has left the defect's own atoms, and bonds to Si221. Bare: In HSE06's charge +1 and −1 every held start rebonded, so that the defect left the site at which it was made, or spread into the glass. A level to a charge that stayed includes that rearrangement, which needn't be undone when the carrier returns. Bare: In r²SCAN charge 0 lies 0.50 eV lower, by its relaxation alone, once the defect has moved to a site nearby, which isn't counted here. Bare: In HSE06's charge +1 the stack's own anions have bonded to each other (N173–N237), which takes two holes. A level that makes such a bond may be the stack's own, and the search reaches it beside only some defects. With the passivant: In HSE06's charge 0, −1 and −2 every held start rebonded, so that the defect left the site at which it was made, or spread into the glass. With the passivant: In r²SCAN charge 0 is the lowest in part of the gap, by its relaxation alone, once the defect has moved to a site nearby, which isn't counted here. With the passivant: In HSE06's charge −2 one of the stack's own H atoms has left its bond (N13–H174), which makes another defect. Its energy and levels include that reaction.", "HSE06": 1.73, "HISS": 2.17, "TASK": 1.29, "r²SCAN": 1.27}, {"member": "a dangling bond on N, backed by two Ga and one Al, at H163, 1.1 Å into the Al₀.₂₅Ga₀.₇₅N from interface 2, the N face, (000-1), of Al₀.₂₅Ga₀.₇₅N under Si₃N₄", "note": "The stack was built round an H atom at this site, so a larger passivant may have less room than one that was there as the insulator grew. In HSE06's charge −1 the passivant has left the defect's own atoms, and bonds to Ga24 and Si196. In HSE06's charge −2 the passivant has left the defect's own atoms, and bonds to Ga24 and Si196. With the passivant: In HSE06's charge −1 and −2 every held start rebonded, so that the defect left the site at which it was made, or spread into the glass. A level to a charge that stayed includes that rearrangement, which needn't be undone when the carrier returns. With the passivant: In r²SCAN charge +3 lies 2.44 eV lower, by its relaxation alone, once the defect has moved to a site nearby, which isn't counted here. With the passivant: In HSE06's charge +4 and +2 the stack's own anions have bonded to each other (N237–N263, N263–N268 and N256–N268), which takes two holes. A level that makes such a bond may be the stack's own, and the search reaches it beside only some defects. ", "HSE06": 1.98, "HISS": 2.44, "TASK": 1.51, "r²SCAN": 1.5}, {"member": "a dangling bond on N, backed by two Ga and one Al, at H164, 1.1 Å into the Al₀.₂₅Ga₀.₇₅N from interface 2, the N face, (000-1), of Al₀.₂₅Ga₀.₇₅N under Si₃N₄", "note": "The stack was built round an H atom at this site, so a larger passivant may have less room than one that was there as the insulator grew. In HSE06's charge −1 the passivant has left the defect's own atoms, and bonds to Al22. In HSE06's charge −2 the passivant has left the defect's own atoms, and bonds to Al22 and Si216. With the passivant: In HSE06's charge −1 and −2 every held start rebonded, so that the defect left the site at which it was made, or spread into the glass. A level to a charge that stayed includes that rearrangement, which needn't be undone when the carrier returns. With the passivant: In r²SCAN charge 0 lies 0.73 eV lower, by its relaxation alone, once the defect has moved to a site nearby, which isn't counted here.", "HSE06": 2.15, "HISS": 2.6, "TASK": 1.65, "r²SCAN": 1.69}, {"member": "a dangling bond on N, backed by two Si and one Al, at H154, 1.1 Å into the amorphous Si₃N₄ from interface 1, the metal face, (0001), of Al₀.₂₅Ga₀.₇₅N under Si₃N₄", "note": "The stack was built round an H atom at this site, so a larger passivant may have less room than one that was there as the insulator grew. In HSE06's charge −1 the passivant has left the defect's own atoms, and bonds to Si203 and Si229. In HSE06's charge −2 the passivant has left the defect's own atoms, and bonds to Ga137 and Al144. With the passivant: In HSE06's charge −1 and −2 every held start rebonded, so that the defect left the site at which it was made, or spread into the glass. A level to a charge that stayed includes that rearrangement, which needn't be undone when the carrier returns. With the passivant: In r²SCAN charge 0 lies 0.71 eV lower, by its relaxation alone, once the defect has moved to a site nearby, which isn't counted here. With the passivant: In charge −1 the atoms ended in different forms in HSE06 and r²SCAN, so part of their difference is one of structure. With the passivant: In HSE06's charge −2 one of the stack's own H atoms has left its bond (Ga137–H160), which makes another defect. Its energy and levels include that reaction.", "HSE06": 1.89, "HISS": 2.4, "TASK": 1.27, "r²SCAN": 1.42}, {"member": "a dangling bond on N, backed by two Si and one Ga, at H152, 1.1 Å into the amorphous Si₃N₄ from interface 1, the metal face, (0001), of Al₀.₂₅Ga₀.₇₅N under Si₃N₄", "note": "The stack was built round an H atom at this site, so a larger passivant may have less room than one that was there as the insulator grew. In HSE06 the passivant isn't only a cap, as it also bonds to other atoms: in charge +2, Ga148. Such a charge's energies aren't those of one bond. In HSE06's charge −1 the passivant has left the defect's own atoms, and bonds to Ga138, Al141 and Ga148. In HSE06's charge −2 the passivant has left the defect's own atoms, and bonds to Ga138, Al141 and Ga148. With the passivant: In HSE06's charge −1 and −2 every held start rebonded, so that the defect left the site at which it was made, or spread into the glass. A level to a charge that stayed includes that rearrangement, which needn't be undone when the carrier returns. With the passivant: In r²SCAN charge 0 lies 0.69 eV lower, by its relaxation alone, once the defect has moved to a site nearby, which isn't counted here. ", "HSE06": 2.4, "HISS": 2.86, "TASK": 2.01, "r²SCAN": 1.98}, {"member": "a dangling bond on N, backed by two Si and one Ga, at H158, 1.4 Å into the amorphous Si₃N₄ from interface 1, the metal face, (0001), of Al₀.₂₅Ga₀.₇₅N under Si₃N₄", "note": "The stack was built round an H atom at this site, so a larger passivant may have less room than one that was there as the insulator grew. In HSE06's charge −1 the passivant has left the defect's own atoms, and bonds to Si214. In HSE06's charge −2 the passivant has left the defect's own atoms, and bonds to Si214. With the passivant: In HSE06's charge −1 and −2 every held start rebonded, so that the defect left the site at which it was made, or spread into the glass. A level to a charge that stayed includes that rearrangement, which needn't be undone when the carrier returns. With the passivant: In r²SCAN charge 0 lies 0.46 eV lower, by its relaxation alone, once the defect has moved to a site nearby, which isn't counted here. ", "HSE06": 2.71, "HISS": 3.31, "TASK": 2.31, "r²SCAN": 2.23}, {"member": "a dangling bond on N, backed by two Si, at H170, 3.3 Å into the amorphous Si₃N₄ from interface 1, the metal face, (0001), of Al₀.₂₅Ga₀.₇₅N under Si₃N₄", "note": "The stack was built round an H atom at this site, so a larger passivant may have less room than one that was there as the insulator grew. In HSE06's charge −1 the passivant has left the defect's own atoms, and bonds to Si231. In HSE06's charge −2 the passivant has left the defect's own atoms, and bonds to Si231. Bare: In HSE06's charge −1 every held start rebonded, so that the defect left the site at which it was made, or spread into the glass. A level to a charge that stayed includes that rearrangement, which needn't be undone when the carrier returns. With the passivant: In HSE06's charge −1 and −2 every held start rebonded, so that the defect left the site at which it was made, or spread into the glass. A level to a charge that stayed includes that rearrangement, which needn't be undone when the carrier returns. With the passivant: In r²SCAN charge 0 lies 0.15 eV lower, by its relaxation alone, once the defect has moved to a site nearby, which isn't counted here.", "HSE06": 1.92, "HISS": 2.41, "TASK": 1.42, "r²SCAN": 1.44}, {"member": "a dangling bond on N, backed by two Si, at H180, 4.6 Å into the amorphous Si₃N₄ from interface 2, the N face, (000-1), of Al₀.₂₅Ga₀.₇₅N under Si₃N₄", "note": "The stack was built round an H atom at this site, so a larger passivant may have less room than one that was there as the insulator grew. In HSE06's charge −1 the passivant has left the defect's own atoms, and bonds to Si210. In HSE06's charge −2 the passivant has left the defect's own atoms, and bonds to Si199 and Si210. Bare: In HSE06's charge +1 every held start rebonded, so that the defect left the site at which it was made, or spread into the glass. A level to a charge that stayed includes that rearrangement, which needn't be undone when the carrier returns. With the passivant: In HSE06's charge −1 and −2 every held start rebonded, so that the defect left the site at which it was made, or spread into the glass. A level to a charge that stayed includes that rearrangement, which needn't be undone when the carrier returns. With the passivant: In r²SCAN charge 0 lies 0.22 eV lower, by its relaxation alone, once the defect has moved to a site nearby, which isn't counted here. With the passivant: In HSE06's charge +1 one of the stack's own H atoms has left its bond (N177–H178), which makes another defect. Its energy and levels include that reaction. ", "HSE06": 2.94, "HISS": 3.45, "TASK": 2.51, "r²SCAN": 2.4}, {"member": "a dangling bond on N, backed by two Si, at H182, 5.4 Å into the amorphous Si₃N₄ from interface 1, the metal face, (0001), of Al₀.₂₅Ga₀.₇₅N under Si₃N₄", "note": "The stack was built round an H atom at this site, so a larger passivant may have less room than one that was there as the insulator grew. In HSE06's charge −1 the passivant has left the defect's own atoms, and bonds to Si205. In HSE06's charge −2 the passivant has left the defect's own atoms, and bonds to Si205. With the passivant: In HSE06's charge −1 and −2 every held start rebonded, so that the defect left the site at which it was made, or spread into the glass. A level to a charge that stayed includes that rearrangement, which needn't be undone when the carrier returns. With the passivant: In r²SCAN charge 0 lies 1.23 eV lower, by its relaxation alone, once the defect has moved to a site nearby, which isn't counted here.", "HSE06": 2.81, "HISS": 3.35, "TASK": 2.44, "r²SCAN": 2.34}], "agreement": {"margin": 0.05, "HISS against HSE06": {"on_each_member's_sign": {"agree": 11, "disagree": 0}, "on_each_pair's_order": {"agree": 50, "disagree": 0, "too_close_to_tell": 5}, "mean_difference": 0.492, "mean_absolute_difference_as_percent_of_the_mean_size": 22.0, "mean_absolute_difference_in_changes_between_members_as_percent_of_their_mean_size": 11.0}, "TASK against HSE06": {"on_each_member's_sign": {"agree": 11, "disagree": 0}, "on_each_pair's_order": {"agree": 52, "disagree": 0, "too_close_to_tell": 3}, "mean_difference": -0.458, "mean_absolute_difference_as_percent_of_the_mean_size": 20.5, "mean_absolute_difference_in_changes_between_members_as_percent_of_their_mean_size": 16.0}, "r²SCAN against HSE06": {"on_each_member's_sign": {"agree": 11, "disagree": 0}, "on_each_pair's_order": {"agree": 53, "disagree": 0, "too_close_to_tell": 2}, "mean_difference": -0.474, "mean_absolute_difference_as_percent_of_the_mean_size": 21.2, "mean_absolute_difference_in_changes_between_members_as_percent_of_their_mean_size": 5.9}}}]}